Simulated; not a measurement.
{"formula": "MgPtAl4", "space_group": "Cmcm", "property": "optical response and colour of a metal", "method": {"name": "r²SCAN", "program": "dft", "known_error": "In our tests on 21 metals, its reflectance near 633 nm missed the measured one by 4 percentage points in the median, but by 19 to 28 in copper, TiN and AuAl₂, and in an earlier test by 38 in VN."}, "notes": ["The spectrum is that of independent particles, without local fields or spin–orbit coupling. The free electrons' damping isn't calculated, but taken as 0.1 eV. The transitions between bands are smeared by 0.1 eV, and their lifetimes, which would smooth peaks and dips, are left out.", "A reflectance is a flat surface's at normal incidence, and the colour is that of its mirror reflection in daylight. They and ε are means over polarisations. The film is free-standing and has that mean ε, and the sunlight is AM1.5G. The sphere is far smaller than the wavelength, and a value for a range is a mean over photon energy. The dip is the lowest clear local minimum from 390 to 750 nm, and its place is only rough.", "The lowest plasmon is taken as the first energy at which ε₁ rises through zero with an ε₂ under 2, or under 5 if that zero is sharp. The strongest peak of energy loss can lie far higher. Over 8 eV ε₁ often grazes zero, so the plasmon can be many eV wide, and another zero could have counted. Its energy hasn't been tested against measurement."], "values": {"unscreened_plasma_energy_of_free_electrons_eV": 5.94, "least_unscreened_plasma_energy_over_polarisations_eV": 4.43, "polarisation_of_plasmon_and_onset": "along a", "lowest_plasmon_eV": 16.29, "interband_onset_eV": null, "reflectance_percent": {"450 nm": 68, "550 nm": 70, "633 nm": 67, "650 nm": 67}, "permittivity_at_633_nm": {"ε1": -9.9, "ε2": 29}, "dip_in_reflectance": {"wavelength_nm": 700, "reflectance_percent": 66}, "interband_ε2": {"0.5 eV": 97, "0.75 eV": 56, "1 eV": 45, "1.25 eV": 32, "1.5 eV": 29, "2 eV": 28, "3 eV": 14, "5 eV": 4.8}, "plasmonic_quality_−ε1/ε2_at_633_nm": 0.34, "colour_CIELAB": {"L*": 87, "a*": -2, "b*": 1, "C*": 2}, "sunlight_absorbed_by_an_opaque_piece_percent": 29, "daylight_through_a_10_nm_film_percent": 15, "width_of_hyperbolic_range_eV": 0.0, "absorption_of_a_small_sphere_in_water_um2_per_um3": {"400 to 700 nm": 11, "700 to 1350 nm": 3.7}, "mean_interband_ε2_from_800_to_2500_nm": 47}, "structure": {"cell": {"a": 3.923, "b": 14.579, "c": 7.388}, "sites": [["Mg", "4c", 0, 0.3751, 0.25], ["Pt", "4c", 0, 0.7391, 0.25], ["Al", "4a", 0, 0, 0], ["Al", "4c", 0, 0.5684, 0.25], ["Al", "8f", 0, 0.1832, 0.0556]], "relaxed_in": "r²SCAN", "starting_structure": "a guess, made by putting other elements into a known structure and scaling its cell"}, "ground_state": {"method": "r²SCAN", "program": "dft", "energy_above_hull_meV_per_atom": 51, "magnetic_order": "none"}, "notes_on_the_results": {"notes": ["The free electrons' plasma energy is 5.94 eV (6.9 along a, 4.4 along b and 6.3 along c). The plasmon is given for light polarised along a, where the crystal conducts best. With the transitions between bands, the lowest plasmon lies at 16.29 eV, where that polarisation's ε₁ rises through zero and ε₂, with the free electrons' part, is 0.43.", "For light polarised along a, the ε₂ of the transitions between bands is already over 1 at 0.3 eV, the lowest energy that is looked at, so no onset is given. A clear window, in which it stays under 1 just above the plasmon, is looked for only where the plasmon lies under 5 eV.", "At 633 nm, by axis, ε is −12 + 30i along a, 3.4 + 31i along b and −21 + 26i along c. Depending on the polarisation, it reflects 68% along a, 59% along b and 75% along c, a contrast of 16 points.", "The absorption of a small sphere of it in water has no strong, clear peak between 0.5 and 5 eV, but rises to 99 μm² per μm³ by 5 eV. The sphere's plasmon needs ε₁ near −3.5 and a small ε₂.", "From 1.51 eV to 2.14 eV, ε₁ is negative for one polarisation and positive for another. But to count as hyperbolic it has to be larger in size than ε₂ in both, and no such range is 0.05 eV wide. Within that stretch it comes nearest at 1.80 eV, where ε is −12 + 28i along a, 5.9 + 28i along b and −21 + 29i along c."]}, "run_times": {"this_property": ["r²SCAN single point with independent-particle optics (12 atoms, 270 k-points, 115 bands, k·p interpolation between the k-points): 89 s on 4 vCPUs (AMD EPYC)."]}}